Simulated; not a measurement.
{"formula": "LaAg3P2S8", "space_group": "C2/c", "property": "point defect", "of": {"defect": "interstitial La"}, "method": {"name": "r²SCAN supercell at one k-point, searched from several starting structures in PBEsol, corrected for its size, and set against HSE06's band edges", "program": "VASP 6.6.1, with our DFT code for the band edges and the permittivity, and pydefect 0.10.1 for the correction"}, "notes": ["Charges from +3 to −1 were calculated, in a supercell of 56 atoms whose images lie 9.5 Å apart. There, at one mean-value k-point, away from Γ, VASP relaxed 14 defect structures with PBEsol, and then, with r²SCAN, the best at each charge that the defect held. A relaxation stops, often at its first step in the second functional, once it is predicted to gain under 4 meV more in the first or 8 meV in the second, and that gain is counted. One that runs out of steps may have up to 50 meV left. The size correction (after Kumagai and Oba) uses a static permittivity of 7.1 to 12.4 by axis.", "Each charge's spin was chosen at a k-point that splits degenerate levels, and in PBEsol unless another came close there, so a higher one may be the true one. Only its likeliest places were calculated, so a lower one may have been missed. Only the nearest neighbours are listed, so longer bonds may be left out.", "The remaining notes are on the crystal's structure and ground state.", "r²SCAN puts Cu's and Ag's filled d levels too high, so such a compound's gap is typically 0.6 to 1.1 eV too narrow, and can close."], "caution": "Some of these results are doubtful; see the notes after them.", "values": {"stable_charges": null, "transition_levels": null, "formation_energy_with_fermi_level_at_valence_band_top_eV": null, "formation_energy_with_fermi_level_in_mid_gap_eV": null}, "structure": {"cell": {"a": 16.995, "b": 9.477, "c": 9.63, "beta": 123.26}, "sites": [["Ag", "4e", 0, 0.0688, 0.25], ["Ag", "8f", 0.1488, 0.1105, 0.7663], ["La", "4e", 0, 0.4631, 0.25], ["P", "8f", 0.1003, 0.2504, 0.0679], ["S", "8f", 0.0402, 0.3131, 0.5756], ["S", "8f", 0.1256, 0.0516, 0.0173], ["S", "8f", 0.1391, 0.2494, 0.3094], ["S", "8f", 0.172, 0.3988, 0.0269]], "relaxed_in": "r²SCAN", "starting_structure": "a guess, made by putting other elements into another crystal's structure, and relaxing or resizing it with learned potentials"}, "ground_state": {"method": "r²SCAN", "program": "our DFT code", "energy_above_hull_meV_per_atom": 12, "magnetic_order": "none"}, "notes_on_the_results": {"notes": ["The band edges are HSE06's, by our DFT code, 3.0 eV apart. Aligned by the mean electrostatic potential, HSE06's valence-band top lies 0.47 eV below r²SCAN's, and its conduction-band bottom 0.27 eV above r²SCAN's, whose gap is 2.30 eV with the supercell's settings. Unless it is said below, a deep level stays put while those edges move, so its depth changes by that edge's shift.", "The defect's levels aren't settled, since at a charge of 0 and −1 the whole cell rearranged. Started from the same rearrangement, the perfect supercell gains nothing that matters in PBEsol, so the rearrangement is the defect's own, and reaches too far for this cell.", "The study goes on without counting those runs of the defect, so none of the numbers below is settled. That leaves no calculated state at a charge of −1, though one there may be stable. It may lie far lower, so any formation energy below may be far too high, and any charge beyond those that were calculated is a guess. As the Fermi level rises through the gap, the defect's charge goes from +3 to +1, then 0. (+3/+1) lies 1.43 eV above the valence-band top and 1.61 eV below the conduction-band bottom. It takes more than one electron at once (negative U), and there the charge +2 lies 0.30 eV higher. (+1/0) lies 2.34 eV above the valence-band top and 0.70 eV below the conduction-band bottom.", "At a charge of +3, it has 7 S at 2.80 to 3.16 Å and 1 P at 3.13 Å, and one S atom has moved 0.8 Å towards it. At a charge of +1, it has 6 S at 2.62 to 3.17 Å and 1 P at 2.76 Å, and one S atom has moved 1.4 Å off its site. At a charge of 0, with one unpaired electron and 49% of the atoms' spin on one P and one S, it has 6 S at 2.60 to 3.12 Å and 1 P at 2.82 Å, and one S atom has moved 1.1 Å off its site.", "Formation energy, not settled: 3.73 eV with the Fermi level in mid-gap (−0.66 eV at the valence-band top and 4.54 eV at the conduction-band bottom), under the conditions of growth that favour the defect most, with a chemical potential, counted from the element at 0 K, of −5.85 eV for La, in equilibrium with elemental Ag, solid Ag₃PS₄ from the Materials Project and solid LaPS₄ from the Materials Project. Under the conditions that favour it least, it costs 1.32 eV more. Where the energy is below zero, the defect would form until it had moved the Fermi level. These energies put the crystal 12 meV per atom above its competing phases of other formulas, which is within the functional's error, so it is taken as level with them, which narrows the chemical potentials' range or fixes them.", "At a charge of +2 the defect can capture a hole from the valence-band top, which frees 1.74 eV. Its luminescence isn't settled, since its levels aren't, so these numbers are only for information. The atoms then move, by 4.6 amu^½ Å in mass-weighted distance, and give 0.46 eV to phonons, so the emission peaks at 1.28 eV. Of that relaxation, 0.13 eV is the correction for the cell's size, mostly for the ions' polarisation beyond it. The motion and its forces are only those within the cell. By the forces that set off that motion, the phonons' mean energy is 35 meV, and so the Huang–Rhys factor is 13. That makes the band 0.30 eV wide at half its height in the cold, and 0.39 eV at 300 K. The two states' parabolas cross 0.89 eV up, which is the classical barrier to capture without light. Any error in HSE06's gap passes into these energies. This capture is at the level (+3/+2), 1.74 eV above the valence-band top and 1.30 eV below the conduction-band bottom. That isn't among the levels above, since the state at a charge of +2 misses being stable by 0.30 eV where it comes nearest. In that state, with one unpaired electron and 51% of the atoms' spin on one P, one La and one S, it has 7 S at 2.82 to 3.19 Å and 1 P at 3.17 Å, and one S atom has moved 0.9 Å towards it.", "At a charge of +3, 0 and −1 at least one starting structure didn't settle, or rearranged the whole cell, and is left out. Where La has a partly filled d or f shell, its levels are less sure, since r²SCAN misplaces such a shell. Much of the conduction-band bottom lies on La, whose 4f levels r²SCAN misplaces, so the defect's levels are less sure than usual.", "These further numbers aren't settled. States at a charge of 0 and −1 aren't counted, since the whole cell rearranged. If they are counted, then by r²SCAN's own states, at +3, +2, +1, 0 and −1, (+1/−1) lies 1.43 eV below the conduction-band bottom, and the uncounted state at a charge of 0 misses being stable by 0.36 eV."], "on_the_method": {"known_error": "This sort of defect wasn't checked systematically, but donors' levels deeper than 0.1 eV were 0.4 eV from measured ones on average, and anion vacancies' 0.6 eV; formation energies were 0.5 eV off for Schottky and Frenkel pairs, nearly all in halides, and a like calculation of neutral oxygen vacancies was 0.8 eV off."}}, "run_times": {"this_property": ["Our DFT code, r²SCAN single point (28 atoms, 16 k-points): 10 s on 4 vCPUs (AMD EPYC).", "Our DFT code, HSE06 single point with band energies (28 atoms, 16 k-points, bands at 4 k-points): 3.6 min on 32 vCPUs (Intel Xeon).", "Our DFT code, r²SCAN single point with band energies (28 atoms, 3×3×3 k-mesh, bands at 4 k-points): 15 s on 16 vCPUs (Intel Xeon).", "Our DFT code, r²SCAN DFPT Γ-point phonons, permittivity and Born charges with their ground state (28 atoms, 3×3×3 k-mesh, further k-points of its own for the field's response): 4.0 min on 16 vCPUs (Intel Xeon).", "pydefect, finite-size charge corrections, 19 runs: 2 to 3 s each on 4 vCPUs (AMD EPYC), summing to 44 s.", "Its runs, timed or not, include those on the perfect crystal, and any on an element, but not those behind its hull of competing phases."]}}